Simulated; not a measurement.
{"formula": "Rb2MgCdAs2", "space_group": "P-4m2", "property": "refractive index and optical absorption", "method": {"name": "r²SCAN+rVV10 by independent particles, moved to HSE06's gap, without excitons, local fields, phonons or spin–orbit coupling", "program": "dft", "known_error": "In our tests on 54 crystals with direct gaps over 1.2 eV, it missed the refractive index measured below the gap by 3% on average, while Abbe numbers were about a quarter too high, and absorption near the edge was often only half the measured."}, "notes": ["The onsets share the error of HSE06's gap. In our tests on 150 semiconductors to which it gave 1 to 4 eV, HSE06 missed the measured gap by 0.3 eV on average, and was up to about 1 eV too narrow in ionic ones."], "caution": "Some of these results are doubtful; see the notes after them.", "structure": {"cell": {"a": 4.579, "c": 8.134}, "sites": [["Rb", "2g", 0, 0.5, 0.3562], ["Mg", "1a", 0, 0, 0], ["Cd", "1b", 0.5, 0.5, 0], ["As", "2g", 0, 0.5, 0.8105]], "relaxed_in": "r²SCAN+rVV10", "starting_structure": "a calculated one from the Open Quantum Materials Database"}, "values": {"refractive_index_at_long_wavelengths": 2.73, "electronic_permittivity": 7.45, "refractive_index_at_589_nm": 3.09, "refractive_index_at_589_nm_by_polarisation": {"across c": 3.11, "along c": 3.07}, "birefringence_at_long_wavelengths": 0.137, "birefringence_at_589_nm": 0.038, "abbe_number": null, "onset_of_direct_absorption_at_1_per_μm_eV": 1.31, "onset_above_band_gap_eV": 0.12, "onset_of_direct_absorption_at_10_per_μm_eV": 2.57, "direct_absorption_at_589_nm_per_μm": 5.9, "efficiency_of_an_ideal_solar_cell_0.5_μm_thick_by_direct_absorption_percent": 28.2}, "ground_state": {"method": "r²SCAN+rVV10", "program": "dft", "energy_above_hull_meV_per_atom": 0, "magnetic_order": "none"}, "notes_on_the_results": {"notes": ["Every transition is moved up by 0.27 eV, which makes the least direct gap 1.27 eV, as in HSE06. The band gap in HSE06 is 1.19 eV, and without phonons nothing is absorbed between the two.", "The transition across r²SCAN+rVV10's least direct gap, at Γ, is allowed: its Kane energy 2|p|²/m is 4.64 eV, as a mean over polarisations (7.0 across c and 0.00 along c). That is summed over the 2 transitions within about 0.03 eV of the lowest.", "Some polarisation reaches 1 per μm at 1.29 eV, and at 1.81 eV all of them do, a spread of 0.52 eV. By axis, it is first reached at 1.29 eV across c and 1.81 eV along c.", "Up to 8 eV, the mean ε₂, smoothed by 0.1 eV, has a peak of 12 at 4.1 eV.", "Light of 589 nm lies above the direct gap, so the index there is the real part of a complex one, which we haven't tested and which can change fast with the wavelength. The mean index rises by 0.2534 from 656 to 486 nm, for an Abbe number of 8.3, which doesn't count, since the crystal absorbs at or near those wavelengths.", "Sunlight (AM1.5G) offers 40.3 mA/cm² above the band gap of 1.19 eV, of which a film 500 nm thick on a mirror, with no reflection at its front, absorbs 34.2 by direct transitions. With only the radiative loss of a perfect absorber with that gap, a film's efficiency would be 28.2%.", "Spin–orbit coupling, which is left out, narrows the band gap by 0.09 eV, and may move the onsets by as much.", "The remaining notes are on the crystal's structure and ground state.", "At its size, the gap in r²SCAN+rVV10 is typically 20 to 40% too narrow, by our tests, and can be under half the real one."]}, "run_times": {"this_property": ["HSE06 single point with band energies (6 atoms, 108 k-points, bands at 1 k-point): 17 s on 16 vCPUs (Intel Xeon).", "r²SCAN+rVV10 single point with independent-particle optics (6 atoms, 192 k-points, 48-point k-mesh for the optics, 70 bands, k·p interpolation between the k-points): 60 s on 4 vCPUs (Intel Xeon).", "r²SCAN+rVV10 single point with independent-particle optics (6 atoms, 192 k-points, 1 k-point for the optics, 11 empty bands): 30 s on 4 vCPUs (Intel Xeon).", "Together these used 11 vCPU-minutes."]}}